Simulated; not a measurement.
{"formula": "La2ScSi2", "space_group": "Immm", "property": "orbital make-up of the electronic states", "method": {"name": "r²SCAN, with Löwdin's projections of the states", "program": "our DFT code", "known_error": "In our tests on 61 crystals, our DFT code and VASP agreed within 0.05 eV on a centre and 1 point on a share nine times in ten, but another choice of orbitals often changes a share by 10 to 60% of itself, and typically moves a centre by 0.1 eV, or by 0.3 for an early metal's d and 0.7 for a metal's p."}, "notes": ["Our DFT code projects the states on free atoms' orbitals, made orthogonal by Löwdin's method, and our own script averages over energy, so counts and shares are approximate.", "A shell's centre is the mean energy of the middle 80% of its filled states, over all its element's atoms, and its marks are the means around their 10% and 90% points. Its count includes its share of the bonds, so a formally empty shell has one too.", "Energies are from the Fermi level, and states are counted down to −12 eV, or −17 for La 5d, Sc 3d and Si 3p. A shell may have gaps between its marks, so its centre is a mean and needn't be a level. Weight in a distant band can pull a mark far out, and the centre too.", "Densities of states are of both spins, and are converged to about 5%, except beside narrow peaks and in dips. Those at the Fermi level are averaged over about 0.1 eV, so beside a steep edge they take in its tail.", "The rest of the states lies in shells that aren't named, such as most elements' outer s, or in no orbital, as between the atoms. Most metals' empty p shells aren't projected on, so their neighbours' counts and shares take in part of that weight.", "The d shells of La and Sc are wide enough to take in part of the neighbours' states, so their weight in the filled states and at the Fermi level can be too high.", "The f shell of La is empty in the free atom, so its count is mixed in from other states, and its weight in the filled states and at the Fermi level depends much on the projection.", "The remaining notes are on the crystal's structure and ground state.", "r²SCAN can give a metal moments that are too large, or that the real one lacks, and can choose the wrong order."], "caution": "The crystal's structure or ground state is in some doubt; see the notes after the results.", "values": {"filled_shells": {"La 5d": {"electrons_per_atom": 2.2, "centre_eV": -1.76, "lower_mark_eV": -5.9, "upper_mark_eV": -0.4}, "La 4f": {"electrons_per_atom": 0.1, "centre_eV": -1.41, "lower_mark_eV": -4.2, "upper_mark_eV": -0.3}, "Sc 3d": {"electrons_per_atom": 1.7, "centre_eV": -1.47, "lower_mark_eV": -4.6, "upper_mark_eV": -0.3}, "Si 3p": {"electrons_per_atom": 3.0, "centre_eV": -2.16, "lower_mark_eV": -4.5, "upper_mark_eV": -0.9}}, "states_at_the_fermi_level_per_eV_per_atom": 0.51, "mean_states_per_eV_per_atom_in_ranges_from_the_fermi_level": {"−1.5 to 0 eV": 0.72, "−0.3 to 0 eV": 0.42, "0 to 0.3 eV": 0.71, "0 to 1.5 eV": 0.92}, "shares_at_the_fermi_level_percent": {"La 5d": 53, "Sc 3d": 25, "Si 3p": 9, "La 4f": 4, "the rest": 8}, "states_at_the_fermi_level_per_eV_per_atom_of_its_element": {"La 5d": 0.68, "La 4f": 0.057, "Sc 3d": 0.65, "Si 3p": 0.11}}, "structure": {"cell": {"a": 4.315, "b": 6.142, "c": 9.728}, "sites": [["La", "4i", 0, 0, 0.2952], ["Sc", "2b", 0, 0.5, 0.5], ["Si", "4g", 0, 0.2931, 0]], "relaxed_in": "r²SCAN", "starting_structure": "a calculated one from the Alexandria database"}, "ground_state": {"method": "r²SCAN", "program": "our DFT code", "energy_above_hull_meV_per_atom": 29, "magnetic_order": "antiferromagnetic"}, "notes_on_the_results": {"notes": ["Within 1.5 eV of the Fermi level the density of states, per eV and atom and averaged over about 0.1 eV, is highest (1.27) at +1.10 eV. Within 1.5 eV of the Fermi level it is lowest (0.42) at −0.10 eV.", "The remaining notes are on the crystal's structure and ground state.", "Another structure of this formula, one from the Materials Project in space group P4/mbm, lies 13 meV per atom below the crystal.", "In its magnetic order, a distortion shifts atoms by up to 0.01 Å, which is averaged out in the structure that is given."]}, "run_times": {"this_property": ["Our DFT code, r²SCAN single point with density of states (10 atoms, 9×9×9 k-mesh, 17×17×17 k-mesh for the density of states, spin-polarised): 11 min on 16 vCPUs (Intel Xeon)."]}}